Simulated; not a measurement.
{"formula": "PbMn2F8", "space_group": "I-42m", "property": "magnetic ground state among collinear orders", "method": {"name": "r²SCAN+U (U = 1.7 eV on Mn)", "program": "dft", "known_error": "On oxides and halides with a U in our tests, it told rightly whether a magnet has a net moment or is an antiferromagnet in 158 of 184, missed measured ordered moments by 0.3 μB on average, and gave an order to 10 of 11 that really have none. Its competing phases and elements may have used any of our builds. Put on one zero, their energies agreed within 0.13 meV per atom in nine of ten, but about one magnetic run in fifty ended in another state."}, "notes": ["The moments are spins alone, and a site's is that within a sphere whose radius is about 0.4 of its atom's shortest bond.", "A label such as F2 counts that element's sites, in the structure's order.", "The values with spin–orbit coupling rest on a further run, with no atom moved and the spins started along c. All the others leave it out.", "In our tests on five chlorides and bromides, the gap in r²SCAN with a U was up to 1.5 eV too narrow. We have tested no fluoride, whose gap may be several eV too narrow.", "With spin–orbit coupling a gap in r²SCAN+U is usually too narrow, so it needn't be nearer the real one than the gap without."], "caution": "Some of these results are doubtful; see the notes after them.", "structure": {"cell": {"a": 4.94, "c": 12.162}, "sites": [["Pb", "2a", 0, 0, 0], ["Mn", "4e", 0, 0, 0.3059], ["F", "8i", 0.187, 0.187, 0.4112], ["F", "8i", 0.1876, 0.1876, 0.195]], "relaxed_in": "r²SCAN+U (U = 1.7 eV on Mn)", "starting_structure": "a calculated one from the Open Quantum Materials Database"}, "values": {"magnetic_order": "ferromagnetic", "kind_of_order_is_decided_in_this_method": false, "net_moment_μB_per_formula_unit": 8.0, "magnetisation_T": 0.63, "site_moments_μB": {"Mn": 3.28, "F2": 0.04}, "with_spin_orbit": {"sizes_of_spin_moments_μB": {"Mn": 3.28}, "net_spin_moment_μB_per_formula_unit": 8.0}, "without_it_on_the_same_k_points": {"sizes_of_spin_moments_μB": {"Mn": 3.28}, "net_spin_moment_μB_per_formula_unit": 8.0}, "list_of_orders": [{"order": "parallel spins", "energy_meV_per_magnetic_atom": 0}, {"order": "spins opposed in none of the Mn–Mn pairs at 3.75 Å, all at 4.72 Å and none at 4.94 Å", "energy_meV_per_magnetic_atom": 0.2}, {"order": "spins opposed in 1/4 of the Mn–Mn pairs at 3.75 Å, none at 4.72 Å and half at 4.94 Å", "energy_meV_per_magnetic_atom": 1.0}, {"order": "spins opposed in half of the Mn–Mn pairs at 3.75 Å, all at 4.72 Å and half at 4.94 Å", "energy_meV_per_magnetic_atom": 1.8}, {"order": "spins opposed in all of the Mn–Mn pairs at 3.75 Å, all at 4.72 Å and none at 4.94 Å", "energy_meV_per_magnetic_atom": 4.3}]}, "ground_state": {"method": "r²SCAN+U", "program": "dft", "energy_above_hull_meV_per_atom": 0}, "notes_on_the_results": {"notes": ["By their coarse meshes of k-points, the list's energies can be several meV off.", "The crystal's relaxation began in space group I-4 with 11 atoms in the primitive cell, and ended within 0.03 Å of the higher symmetry of space group I-42m.", "The magnetic order is undecided, since the lowest states are too close to rank with confidence. One of them has opposed spins and no net moment, and the values are for another.", "This is the lowest state found from nine collinear starts. The list's distances and energies, per Mn, are from rougher runs with fewer k-points, on the structure relaxed from parallel spins. With the two compared states relaxed and with the full k-points, the best other state lies 0.2 meV per Mn higher. The gap depends on the order: in r²SCAN+U and on the same k-points, another state, with opposed spins and no net moment, has a gap that is 0.12 eV wider. In the rougher runs, an opposed order at +1.9 meV per Mn has a gap in r²SCAN+U that is 0.38 eV wider than parallel spins'. The list leaves out further states, from +1.9 up.", "The electrons with a U may settle in several states, and this is the lowest that a search found in this cell."]}}